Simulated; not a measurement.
{"subject": "A step of wet etching: the Si–C bond of Si(OH)₃–CH=CH₂, attacked in water by HF, with 3 further water molecules", "context": "The cluster is a free molecule that stands for one site of a low-k film, as made or after a plasma, with no lattice to hold it. The etchant is met in dilute HF. Clusters and etchants are crossed systematically, so this needn't be a workable etch, and one step's rate isn't a film's etch rate.", "cluster_smiles": "C=[CH:2][Si:1](O)(O)O", "etchant_smiles": "[FH:3]", "numbered_atoms": "1 is the centre, 2 leaves it, and 3 or an atom like it attacks. Protons on N, O, S and halogens are free to move, so the names are of the starting forms.", "total_charge": 0, "method": {"search": "A learned potential (OrbMol-v2), with a correction for the solvent that we fitted to DFT, searched at random for the complexes, intermediates and saddles, with protons passing directly or by way of the other molecules. It kept only paths on which the named etchant breaks the named bond, though a water may bind the centre too, and which leave the cluster's other bonds whole. So an attack by another of the molecules, on another bond or on a capping group may be faster. Most of that search ran on a quicker network that we taught to copy the potential, which then refined the lowest. All structures are closed shells, so no path by way of radicals, or of the solid's own electrons and holes, was searched.", "structures_and_vibrations": "B3LYP-D4 in PySCF, in a C-PCM continuum of water with SMD's radii (but at least 2 Å for metals), then converged the lowest candidates, followed each saddle downhill to both its ends by relaxations in short steps, and gave the vibrations, by differences of its forces. Its basis is def2-SVP on H to F, and def2-TZVP on heavier atoms without the main groups' f functions, with diffuse functions on N, chalcogens and halogens. Every structure, vibration and energy here is from DFT or beyond. ", "energies": "Final energies are single points by PySCF, in the def2-TZVPD basis with density fitting, in SMD's continuum of water at 25 °C, with SMD18's radii for Br and I and at least 2 Å for each metal. Elements past Kr have def2's scalar-relativistic core potentials, and there is no other relativity, no spin–orbit coupling and no counterpoise correction. The second continuum is C-PCM, with 1.2 times the van der Waals radii (1.32 Å for H, and at least 2.4 Å for metals) and no surface tensions. The values in a vacuum are on the same structures. There most ions with two or more negative charges don't bind their last electrons, which only the basis holds in. CCSD(T) is a composite estimate of its basis limit in a vacuum, with ωB97M-V's solvation energy added: Hartree–Fock in quadruple zeta, MP2's correlation extrapolated from triple and quadruple zeta (both by PySCF), and Psi4's DLPNO-CCSD(T) less its local MP2 in triple zeta, with its normal cut-offs, but for a tight one on pairs and looser ones on triples. The bases are jun-cc-pV(n+d)Z for H, B to F and Al to Cl, cc-pwCVnZ for the d block, and aug-cc-pwCVnZ less its highest diffuse shell for the heavier p block, with core potentials from Cu on. The d block's outer cores and the heavier p block's d shells are correlated, and other cores are frozen. On 14 small reactions of ours, the local approximation was 0.014 eV (0.6% of their mean size) from canonical CCSD(T) on average, and at most 0.04 eV (3%), and bound every complex a little too weakly.", "charges_and_bond_orders": "Charges, Wiberg's bond orders (both in intrinsic atomic orbitals) and frontier levels are ωB97M-V's in SMD. Atoms are numbered by their lines in that point's own structure, and angles are in degrees.", "free_energies": "A free energy adds to each method's energy the zero-point and thermal terms of a rigid rotor and harmonic oscillator, with Grimme's free-rotor entropy for soft modes, at 1 mol/L. Each state is the lowest arrangement that was found for it, with no symmetry number or entropy of conformers, so values are for one bond. Changes of conformer and of hydrogen bonds, the moves of protons away from an intermediate's centre or within the reactants' and products' complexes, and a metal's uptake of water are all taken to be fast.", "barriers_and_rates": "The barrier is the largest rise in free energy along the path, from the separate reactants, their complex, or any intermediate that is reached before that rise's top. B3LYP-D4, with estimated thermal terms, judges which minima off the path are so reached. But where such a minimum seemed deep enough to raise the barrier, and its way in lay within about 30 kJ/mol of that top, ωB97M-V at 25 °C settles it for all methods. Every method's barrier is along the path that is lowest by ωB97M-V, which needn't be its own lowest. Rates are Eyring's, with no tunnelling or recrossing. The continuum is that of pure water at 25 °C at every temperature, which is a rough stand-in for a hot or concentrated bath, and its own entropy is counted in the energy. Bringing molecules together costs a gas's entropy here, so a barrier from the separate reactants probably grows too fast with temperature, by roughly 15 kJ/mol in 100 K, and these rates give no reliable activation energy."}, "known_errors": "These calculations missed their check against measurements, in every method. On 31 measured rates of molecules in water, ωB97M-V's barriers are 13 kJ/mol (17%) off on average, which is over a hundredfold in rate. It orders 49 of 53 clearly different pairs of molecules' rates rightly, but its differences are about as far off as the measured ones are large. Against 19 etch rates of Si, Ge and their compounds, each taken as one site's barrier, it's 27 kJ/mol (30%) off, and orders only 16 of 21 clear pairs rightly, so it doesn't predict selectivities. Its 22 activation energies are 30 kJ/mol (51%) too low on average. No molecule tested an oxidation, fluoride's attack on Si, or any bond of Si or Ge but Si–O, and nothing tested HfO₂, ZrO₂, a low-k film or any III–V compound but AlN. In our own tests, three new searches in place of the one, with an earlier and less thorough way of following them up, moved 102 barriers by 4 kJ/mol (6%) on average, 13 of them by over 10, and by at most 26. Converging and vibrating the structures again in a triple-zeta basis on every atom moved 21 smaller cases' barriers by 1.2 kJ/mol (1.4%) on average, and by at most 4. The forces leave out the grid's response. Adding it, on a finer grid, moved 34 structures' free energies by 0.3 kJ/mol on average (0.4% of a typical barrier), and by at most 3.", "separate_reactants": {"about": "The zero of every level is the cluster alone at 1 mol/L, and the etchant together with its waters at 1 mol/L, each in the continuum.", "cluster": {"centre": "Si3", "centre's_charge": 1.85, "centre's_neighbours": [{"atoms": "Si3–C2", "group": "CH(C), which leaves", "length_ang": 1.842, "bond_order": 0.77, "charge": -0.63}, {"atoms": "Si3–O4", "group": "OH", "length_ang": 1.647, "bond_order": 0.74, "charge": -0.92, "hydrogen_bonds_accepted": 0, "angle_from_the_leaving_atom": 112}, {"atoms": "Si3–O5", "group": "OH", "length_ang": 1.643, "bond_order": 0.76, "charge": -0.91, "hydrogen_bonds_accepted": 0, "angle_from_the_leaving_atom": 107}, {"atoms": "Si3–O6", "group": "OH", "length_ang": 1.647, "bond_order": 0.74, "charge": -0.92, "hydrogen_bonds_accepted": 0, "angle_from_the_leaving_atom": 114}], "highest_filled_eV": -10.302, "lowest_empty_eV": 0.761}, "etchant_with_its_waters": {"molecules": "HF + 3 H₂O", "highest_filled_eV": -11.694}}, "mechanism": "associative: the centre takes a new group, and the bond breaks afterwards", "lowest_path_found": [{"point": "the reactants' complex", "molecules": "SiC₂H₆O₃ + HF + 3 H₂O", "free_energy_at_25_C_kJ_per_mol": {"ωB97M-V": 21.0, "PBE0-D3(BJ)": 13.3, "r²SCAN-D4": 11.6, "LC-ωPBE-D3(BJ)": 19.3, "CCSD(T)": 24.7, "ωB97M-V in C-PCM": 18.1}, "energy_without_thermal_terms_by_ωB97M-V_kJ_per_mol": -30.8, "centre": "Si3", "centre's_charge": 1.84, "centre's_neighbours": [{"atoms": "Si3–C2", "group": "CH(C), which leaves", "length_ang": 1.841, "bond_order": 0.79, "charge": -0.62}, {"atoms": "Si3–O4", "group": "OH", "length_ang": 1.656, "bond_order": 0.71, "charge": -0.88, "hydrogen_bonds_accepted": 1, "angle_from_the_leaving_atom": 112}, {"atoms": "Si3–O5", "group": "OH", "length_ang": 1.625, "bond_order": 0.81, "charge": -0.93, "hydrogen_bonds_accepted": 0, "angle_from_the_leaving_atom": 109}, {"atoms": "Si3–O6", "group": "OH", "length_ang": 1.657, "bond_order": 0.71, "charge": -0.88, "hydrogen_bonds_accepted": 1, "angle_from_the_leaving_atom": 111}]}, {"point": "saddle 1", "what": "Between the two ends of its descents, Si3–F7 forms and H17 moves from F7 to O10.", "unstable_mode_per_cm": "159i", "that_mode_mostly_changes": ["Si3–F7", "F7–H17"], "free_energy_at_25_C_kJ_per_mol": {"ωB97M-V": 60.6, "PBE0-D3(BJ)": 62.7, "r²SCAN-D4": 55.1, "LC-ωPBE-D3(BJ)": 63.6, "CCSD(T)": 68.3, "ωB97M-V in C-PCM": 69.8}, "energy_without_thermal_terms_by_ωB97M-V_kJ_per_mol": 2.2, "centre": "Si3", "centre's_charge": 1.81, "centre's_neighbours": [{"atoms": "Si3–C2", "group": "CH(C), which leaves", "length_ang": 1.861, "bond_order": 0.75, "charge": -0.6}, {"atoms": "Si3–O4", "group": "OH", "length_ang": 1.697, "bond_order": 0.65, "charge": -0.95, "hydrogen_bonds_accepted": 0, "angle_from_the_leaving_atom": 103}, {"atoms": "Si3–O5", "group": "OH", "length_ang": 1.663, "bond_order": 0.73, "charge": -0.92, "hydrogen_bonds_accepted": 0, "angle_from_the_leaving_atom": 117}, {"atoms": "Si3–O6", "group": "OH", "length_ang": 1.681, "bond_order": 0.68, "charge": -0.88, "hydrogen_bonds_accepted": 1, "angle_from_the_leaving_atom": 118}, {"atoms": "Si3–F7", "group": "F", "length_ang": 2.155, "bond_order": 0.22, "charge": -0.64, "hydrogen_bonds_accepted": 1, "angle_from_the_leaving_atom": 82}], "other_changing_bonds": [{"atoms": "F7–H17", "length_ang": 1.322, "bond_order": 0.26}, {"atoms": "O10–H17", "length_ang": 1.076, "bond_order": 0.57}]}, {"point": "intermediate 1", "what": "an adduct", "molecules": "SiC₂H₆O₃F⁻ + H₃O⁺ + 2 H₂O", "free_energy_at_25_C_kJ_per_mol": {"ωB97M-V": 57.4, "PBE0-D3(BJ)": 55.7, "r²SCAN-D4": 48.7, "LC-ωPBE-D3(BJ)": 58.7, "CCSD(T)": 64.4, "ωB97M-V in C-PCM": 66.3}, "energy_without_thermal_terms_by_ωB97M-V_kJ_per_mol": -12.4, "centre": "Si3", "centre's_charge": 1.81, "centre's_neighbours": [{"atoms": "Si3–C2", "group": "CH(C), which leaves", "length_ang": 1.884, "bond_order": 0.72, "charge": -0.6}, {"atoms": "Si3–O4", "group": "OH", "length_ang": 1.72, "bond_order": 0.62, "charge": -0.85, "hydrogen_bonds_accepted": 1, "angle_from_the_leaving_atom": 118}, {"atoms": "Si3–O5", "group": "OH", "length_ang": 1.761, "bond_order": 0.54, "charge": -0.9, "hydrogen_bonds_accepted": 1, "angle_from_the_leaving_atom": 98}, {"atoms": "Si3–O6", "group": "OH", "length_ang": 1.69, "bond_order": 0.71, "charge": -0.92, "hydrogen_bonds_accepted": 0, "angle_from_the_leaving_atom": 119}, {"atoms": "Si3–F7", "group": "F", "length_ang": 1.776, "bond_order": 0.45, "charge": -0.68, "hydrogen_bonds_accepted": 0, "angle_from_the_leaving_atom": 90}]}, {"point": "saddle 2", "what": "Between the two ends of its descents, Si3–C2 breaks and H23 moves from O10 to C2.", "unstable_mode_per_cm": "1176i", "that_mode_mostly_changes": ["O10–H23", "C2–H23"], "free_energy_at_25_C_kJ_per_mol": {"ωB97M-V": 135.8, "PBE0-D3(BJ)": 130.1, "r²SCAN-D4": 111.8, "LC-ωPBE-D3(BJ)": 140.7, "CCSD(T)": 143.9, "ωB97M-V in C-PCM": 143.1}, "energy_without_thermal_terms_by_ωB97M-V_kJ_per_mol": 74.2, "centre": "Si3", "centre's_charge": 1.87, "centre's_neighbours": [{"atoms": "Si3–C2", "group": "CH(C), which leaves", "length_ang": 2.13, "bond_order": 0.42, "charge": -0.64}, {"atoms": "Si3–O4", "group": "OH", "length_ang": 1.684, "bond_order": 0.68, "charge": -0.88, "hydrogen_bonds_accepted": 1, "angle_from_the_leaving_atom": 89}, {"atoms": "Si3–O5", "group": "OH", "length_ang": 1.685, "bond_order": 0.68, "charge": -0.89, "hydrogen_bonds_accepted": 1, "angle_from_the_leaving_atom": 91}, {"atoms": "Si3–O6", "group": "OH", "length_ang": 1.671, "bond_order": 0.71, "charge": -0.91, "hydrogen_bonds_accepted": 0, "angle_from_the_leaving_atom": 89}, {"atoms": "Si3–F7", "group": "F", "length_ang": 1.699, "bond_order": 0.51, "charge": -0.65, "hydrogen_bonds_accepted": 0, "angle_from_the_leaving_atom": 179}], "other_changing_bonds": [{"atoms": "C2–H23", "length_ang": 1.379, "bond_order": 0.41}, {"atoms": "O10–H23", "length_ang": 1.264, "bond_order": 0.39}]}, {"point": "the products' complex", "molecules": "SiH₃O₃F + C₂H₄ + 3 H₂O", "free_energy_at_25_C_kJ_per_mol": {"ωB97M-V": -97.9, "PBE0-D3(BJ)": -91.1, "r²SCAN-D4": -99.8, "LC-ωPBE-D3(BJ)": -90.7, "CCSD(T)": -101.5, "ωB97M-V in C-PCM": -94.1}, "energy_without_thermal_terms_by_ωB97M-V_kJ_per_mol": -147.7, "centre": "Si3", "centre's_charge": 1.99, "centre's_neighbours": [{"atoms": "Si3–C2", "group": "CH₂(C), which leaves", "length_ang": 4.453, "bond_order": 0, "charge": -0.35}, {"atoms": "Si3–O4", "group": "OH", "length_ang": 1.619, "bond_order": 0.79, "charge": -0.94, "hydrogen_bonds_accepted": 0}, {"atoms": "Si3–O5", "group": "OH", "length_ang": 1.619, "bond_order": 0.79, "charge": -0.95, "hydrogen_bonds_accepted": 0}, {"atoms": "Si3–O6", "group": "OH", "length_ang": 1.621, "bond_order": 0.78, "charge": -0.94, "hydrogen_bonds_accepted": 0}, {"atoms": "Si3–F7", "group": "F", "length_ang": 1.618, "bond_order": 0.6, "charge": -0.6, "hydrogen_bonds_accepted": 0}]}], "barrier": {"at_25_C_kJ_per_mol": {"ωB97M-V": 135.8, "PBE0-D3(BJ)": 130.1, "r²SCAN-D4": 111.8, "LC-ωPBE-D3(BJ)": 140.7, "CCSD(T)": 143.9, "ωB97M-V in C-PCM": 143.1}, "range_over_the_methods_kJ_per_mol": 32.1, "that_range_as_percent_of_ωB97M-V's_barrier": 24, "by_ωB97M-V_it_runs": "from the separate reactants to saddle 2", "its_parts_by_ωB97M-V_kJ_per_mol": {"energy_in_a_vacuum": 81.1, "the_continuum": -6.9, "zero_point_energy": 6.7, "thermal_enthalpy": -3.6, "minus_T_times_entropy": 58.5}, "the_same_rise_by_the_structures'_B3LYP-D4_kJ_per_mol": 149.4}, "rates": [{"celsius": 25, "barrier_by_ωB97M-V_kJ_per_mol": 135.8, "log10_of_the_rate_per_second_with_1_mol_per_L_of_etchant": {"ωB97M-V": -11.0, "PBE0-D3(BJ)": -10.0, "r²SCAN-D4": -6.8, "LC-ωPBE-D3(BJ)": -11.9, "CCSD(T)": -12.4, "ωB97M-V in C-PCM": -12.3}, "log10_of_the_dilute_rate_constant_from_the_separate_reactants_by_ωB97M-V_L_per_mol_s": -11.0}, {"celsius": 80, "barrier_by_ωB97M-V_kJ_per_mol": 146.7, "log10_of_the_rate_per_second_with_1_mol_per_L_of_etchant": {"ωB97M-V": -8.8, "PBE0-D3(BJ)": -8.0, "r²SCAN-D4": -5.3, "LC-ωPBE-D3(BJ)": -9.6, "CCSD(T)": -10.0, "ωB97M-V in C-PCM": -9.9}}], "another_path": {"mechanism": "direct: no adduct of the new group was found to lie on the path", "points": ["the reactants' complex", {"point": "saddle 3", "what": "Between the two ends of its descents, H14 moves from F7 to O8, H18 moves from O8 to O9 and H21 moves from O9 to C2.", "unstable_mode_per_cm": "504i", "that_mode_mostly_changes": ["O9–H21", "C2–H21"], "free_energy_at_25_C_kJ_per_mol": {"ωB97M-V": 150.8, "PBE0-D3(BJ)": 137.1, "r²SCAN-D4": 121.1, "LC-ωPBE-D3(BJ)": 150.5, "CCSD(T)": 166.3, "ωB97M-V in C-PCM": 156.6}, "energy_without_thermal_terms_by_ωB97M-V_kJ_per_mol": 95.5, "centre": "Si3", "centre's_charge": 1.89, "centre's_neighbours": [{"atoms": "Si3–C2", "group": "CH₂(C), which leaves", "length_ang": 1.948, "bond_order": 0.52, "charge": -0.68}, {"atoms": "Si3–O4", "group": "OH", "length_ang": 1.621, "bond_order": 0.8, "charge": -0.93, "hydrogen_bonds_accepted": 0, "angle_from_the_leaving_atom": 109}, {"atoms": "Si3–O5", "group": "OH", "length_ang": 1.631, "bond_order": 0.78, "charge": -0.9, "hydrogen_bonds_accepted": 0, "angle_from_the_leaving_atom": 106}, {"atoms": "Si3–O6", "group": "OH", "length_ang": 1.609, "bond_order": 0.83, "charge": -0.95, "hydrogen_bonds_accepted": 0, "angle_from_the_leaving_atom": 108}], "other_changing_bonds": [{"atoms": "C2–H21", "length_ang": 1.242, "bond_order": 0.56}, {"atoms": "O9–H21", "length_ang": 1.471, "bond_order": 0.23}]}, {"point": "intermediate 2", "what": "an intermediate with the bond whole", "molecules": "SiC₂H₇O₃⁺ + F⁻ + 3 H₂O", "free_energy_at_25_C_kJ_per_mol": {"ωB97M-V": 94.4, "PBE0-D3(BJ)": 90.9, "r²SCAN-D4": 80.6, "LC-ωPBE-D3(BJ)": 96.0, "CCSD(T)": 106.6, "ωB97M-V in C-PCM": 102.6}, "energy_without_thermal_terms_by_ωB97M-V_kJ_per_mol": 48.8, "centre": "Si3", "centre's_charge": 1.94, "centre's_neighbours": [{"atoms": "Si3–C2", "group": "CH₂(C), which leaves", "length_ang": 2.427, "bond_order": 0.17, "charge": -0.34}, {"atoms": "Si3–O4", "group": "OH", "length_ang": 1.598, "bond_order": 0.85, "charge": -0.92, "hydrogen_bonds_accepted": 0, "angle_from_the_leaving_atom": 88}, {"atoms": "Si3–O5", "group": "OH", "length_ang": 1.586, "bond_order": 0.9, "charge": -0.93, "hydrogen_bonds_accepted": 0, "angle_from_the_leaving_atom": 116}, {"atoms": "Si3–O6", "group": "OH", "length_ang": 1.591, "bond_order": 0.88, "charge": -0.91, "hydrogen_bonds_accepted": 0, "angle_from_the_leaving_atom": 100}], "imaginary_modes_counted_as_real_per_cm": ["12i"]}, {"point": "saddle 4", "what": "Between the two ends of its descents, Si3–F7 forms and Si3–C2 breaks.", "unstable_mode_per_cm": "83i", "that_mode_mostly_changes": ["Si3–F7"], "free_energy_at_25_C_kJ_per_mol": {"ωB97M-V": 122.4, "PBE0-D3(BJ)": 122.1, "r²SCAN-D4": 107.2, "LC-ωPBE-D3(BJ)": 128.1, "CCSD(T)": 138.5, "ωB97M-V in C-PCM": 124.7}, "energy_without_thermal_terms_by_ωB97M-V_kJ_per_mol": 64.1, "centre": "Si3", "centre's_charge": 1.92, "centre's_neighbours": [{"atoms": "Si3–C2", "group": "CH₂(C), which leaves", "length_ang": 2.304, "bond_order": 0.24, "charge": -0.41}, {"atoms": "Si3–O4", "group": "OH", "length_ang": 1.602, "bond_order": 0.84, "charge": -0.91, "hydrogen_bonds_accepted": 0, "angle_from_the_leaving_atom": 92}, {"atoms": "Si3–O5", "group": "OH", "length_ang": 1.594, "bond_order": 0.87, "charge": -0.92, "hydrogen_bonds_accepted": 0, "angle_from_the_leaving_atom": 100}, {"atoms": "Si3–O6", "group": "OH", "length_ang": 1.605, "bond_order": 0.84, "charge": -0.92, "hydrogen_bonds_accepted": 0, "angle_from_the_leaving_atom": 102}, {"atoms": "Si3–F7", "group": "F", "length_ang": 2.948, "bond_order": 0.06, "charge": -0.72, "hydrogen_bonds_accepted": 2, "angle_from_the_leaving_atom": 173}]}, "the products' complex"], "barrier_at_25_C_kJ_per_mol": {"ωB97M-V": 150.8, "PBE0-D3(BJ)": 137.1, "r²SCAN-D4": 121.1, "LC-ωPBE-D3(BJ)": 150.5, "CCSD(T)": 166.3, "ωB97M-V in C-PCM": 156.6}}, "net_reaction": {"about": "That bond's reaction with the neutral reagent, between separate molecules in the continuum with no explicit water, each at 1 mol/L but for water, which is pure. Against eight measured equilibria, ωB97M-V's net reactions are 28 kJ/mol (109%) too favourable for the four in which HF replaces a borate's OH, and 6 (47%) off on average for the rest. Against the NBS tables (Wagman et al., J. Phys. Chem. Ref. Data 11, Suppl. 2, 1982), ωB97M-V in SMD hydrates a lone HF 14 kJ/mol (43%) too weakly, and a water 4 kJ/mol (16%) too strongly, which by itself makes the side with HF too high.", "smiles": "C=C[Si](O)(O)O + F >> C=C + O[Si](O)(O)F", "free_energy_at_25_C_kJ_per_mol": {"ωB97M-V": -137.4, "PBE0-D3(BJ)": -129.7, "r²SCAN-D4": -142.1, "LC-ωPBE-D3(BJ)": -131.9, "CCSD(T)": -138.5, "ωB97M-V in C-PCM": -141.1}, "energy_without_thermal_terms_by_ωB97M-V_kJ_per_mol": -131.2}, "other_saddles_or_held_points": {"about": "These are the structures' own B3LYP-D4 energies, with no thermal terms, above the reactants' complex. None is on the paths above.", "list": [{"between": ["the reactants' complex", "an adduct"], "is_a_saddle": true, "energy_kJ_per_mol": 68.8, "changing_bonds_ang": ["Si–F 1.92", "O–H 1.57", "F–H 1.49", "O–H 1.19", "O–H 1.23", "O–H 1.02"]}, {"between": ["the reactants' complex", "an adduct"], "is_a_saddle": true, "energy_kJ_per_mol": 78.4, "changing_bonds_ang": ["Si–O 2.31", "O–H 1.06", "O–H 1.46"]}, {"between": ["an adduct", "a side reaction's product"], "is_a_saddle": true, "energy_kJ_per_mol": 85.5, "changing_bonds_ang": ["Si–O 2.37", "O–H 1.43", "O–H 1.07"]}, {"between": ["the products' complex", "an intermediate with the bond whole"], "is_a_saddle": true, "energy_kJ_per_mol": 113.1, "changing_bonds_ang": ["C–Si 2.83", "Si–F 2.69", "F–H 1.02", "O–H 1.42"]}, {"between": ["the reactants' complex", "an intermediate with the bond whole"], "is_a_saddle": true, "energy_kJ_per_mol": 143.3, "changing_bonds_ang": ["C–H 1.27", "O–H 1.43"]}]}, "starts_in_the_search": 7413, "series": ["Si(OH)₃ bound to an organic group, in which what changes is the group that leaves", "Si(OH)₃–CH=CH₂ with each etchant"], "structures_ang": {"the separate cluster": ["C 1.510 -1.035 0.882", "C 0.306 -0.459 1.038", "Si -0.606 0.404 -0.309", "O 0.299 0.530 -1.681", "O -1.063 1.862 0.295", "O -1.996 -0.348 -0.770", "H 2.040 -1.017 -0.077", "H 2.020 -1.548 1.705", "H -0.171 -0.513 2.027", "H 1.204 0.868 -1.618", "H -1.611 2.448 -0.250", "H -1.934 -1.192 -1.243"], "the reactants' complex": ["C 0.967 3.772 -0.290", "C 0.042 3.019 0.328", "Si -0.149 1.206 0.071", "O 0.314 0.327 1.395", "O -1.720 0.880 -0.191", "O 0.832 0.663 -1.149", "F -2.490 -1.420 -1.182", "O -0.762 -2.098 2.166", "O 1.381 -2.040 -1.424", "O -0.889 -2.927 -0.353", "H 1.678 3.344 -1.005", "H 1.054 4.850 -0.110", "H -0.642 3.511 1.034", "H 1.219 0.430 1.730", "H -2.016 0.006 -0.560", "H 0.785 1.096 -2.015", "H -1.728 -2.164 -0.798", "H -0.125 -2.555 2.737", "H -0.359 -1.218 1.979", "H 2.171 -2.254 -0.904", "H 1.269 -1.065 -1.333", "H -0.822 -2.711 0.623", "H -0.009 -2.652 -0.747"], "saddle 1": ["C -1.069 -0.938 1.766", "C 0.153 -0.571 1.347", "Si 0.698 1.201 1.181", "O -0.154 1.989 2.420", "O 2.240 1.566 1.687", "O 0.026 2.122 -0.054", "F 1.814 0.405 -0.483", "O -0.300 -3.009 -1.184", "O -1.311 1.015 -2.160", "O 0.572 -0.748 -2.176", "H -1.365 -1.992 1.841", "H -1.832 -0.204 2.046", "H 0.860 -1.363 1.075", "H 0.037 1.686 3.318", "H 2.920 1.216 1.092", "H -0.541 2.829 0.293", "H 1.160 -0.267 -1.414", "H -0.836 -2.828 -0.394", "H -0.891 -3.494 -1.782", "H -0.223 -0.123 -2.290", "H -0.874 1.501 -1.415", "H 0.221 -1.620 -1.803", "H -1.303 1.628 -2.911"], "intermediate 1": ["C -2.087 0.430 0.107", "C -1.564 -0.780 -0.158", "Si -0.043 -1.144 -1.209", "O 1.497 -1.118 -0.444", "O 0.282 0.506 -1.729", "O -0.268 -1.614 -2.816", "F -0.129 -2.856 -0.742", "O -0.132 0.315 2.779", "O 1.197 2.519 -0.311", "O 1.950 0.702 1.286", "H -1.636 1.351 -0.276", "H -2.990 0.552 0.718", "H -2.087 -1.645 0.273", "H 1.711 -1.977 -0.050", "H -0.334 0.814 -2.408", "H -0.472 -2.556 -2.903", "H -0.776 0.061 2.090", "H 1.835 -0.060 0.597", "H -0.078 -0.452 3.372", "H 0.456 3.046 0.028", "H 0.784 1.807 -0.894", "H 1.691 1.543 0.738", "H 1.190 0.558 1.950"], "saddle 2": ["C -1.622 1.445 -1.134", "C -1.022 0.234 -1.207", "Si -1.051 -1.077 0.470", "O -0.578 0.209 1.449", "O 0.071 -2.099 -0.261", "O -2.669 -1.372 0.172", "F -1.097 -2.119 1.812", "O 0.992 2.426 1.111", "O 2.679 -1.389 0.353", "O 1.536 0.716 -0.844", "H -2.232 1.864 -1.945", "H -1.514 2.077 -0.245", "H -1.174 -0.309 -2.153", "H -0.545 -0.032 2.387", "H 0.246 -1.921 -1.196", "H -3.059 -0.866 -0.553", "H 0.363 1.701 1.347", "H 1.519 1.442 -0.156", "H 1.620 2.471 1.848", "H 1.837 -1.886 0.249", "H 3.334 -1.883 -0.165", "H 2.056 -0.037 -0.436", "H 0.312 0.405 -0.902"], "the products' complex": ["C 0.736 0.134 -1.956", "C -0.224 -0.701 -2.370", "Si -1.057 0.760 1.754", "O -2.161 1.735 1.082", "O 0.435 1.374 1.619", "O -1.190 -0.766 1.223", "F -1.474 0.760 3.318", "O 0.965 -2.281 0.568", "O -2.070 1.986 -1.590", "O 2.523 -0.272 1.655", "H 0.906 0.332 -0.894", "H 1.391 0.652 -2.665", "H -0.878 -1.217 -1.660", "H -2.138 1.855 0.093", "H 1.235 0.778 1.679", "H -0.401 -1.322 1.004", "H -0.393 -0.900 -3.433", "H 0.981 -3.192 0.900", "H 1.044 -2.354 -0.398", "H -1.767 2.863 -1.875", "H -1.376 1.373 -1.898", "H 2.090 -1.082 1.299", "H 2.825 -0.513 2.545"], "saddle 3": ["C -0.282 1.585 2.065", "C 0.387 1.684 0.878", "Si 1.607 0.220 0.467", "O 2.005 0.300 -1.102", "O 2.987 0.565 1.264", "O 0.929 -1.158 0.946", "F -0.487 -2.508 -0.597", "O -2.639 -1.184 0.047", "O -1.333 0.896 -1.056", "O 0.107 -0.927 -2.548", "H -0.360 2.421 2.770", "H -0.785 0.653 2.349", "H 0.828 2.659 0.634", "H -1.861 -1.776 -0.153", "H 2.961 0.717 2.222", "H 0.355 -1.733 0.322", "H -0.148 -1.665 -1.922", "H -1.900 0.207 -0.605", "H -2.687 -1.142 1.014", "H -0.895 0.394 -1.782", "H -0.348 1.232 -0.016", "H 1.398 -0.139 -1.757", "H 0.162 -1.302 -3.439"], "intermediate 2": ["C -0.744 -1.338 -1.207", "C 0.572 -1.424 -0.901", "Si -0.405 -0.122 0.900", "O 1.038 0.520 1.143", "O -1.603 0.834 0.493", "O -0.827 -1.287 1.899", "F -1.043 2.760 -0.866", "O 0.945 -2.957 2.819", "O -0.621 1.773 -3.299", "O 1.461 2.733 -0.142", "H -1.110 -0.579 -1.902", "H -1.472 -2.050 -0.805", "H 0.957 -2.218 -0.252", "H 0.661 -3.882 2.745", "H -1.405 1.688 -0.098", "H -0.153 -1.938 2.276", "H 0.527 2.889 -0.453", "H -0.809 2.134 -2.397", "H 1.135 -2.829 3.763", "H -1.355 1.168 -3.480", "H 1.300 -0.744 -1.351", "H 1.278 1.391 0.671", "H 1.670 3.478 0.444"], "saddle 4": ["C 3.048 0.760 -0.537", "C 2.755 -0.561 -0.624", "Si 0.693 0.076 0.182", "O 0.143 -1.429 0.154", "O 1.105 0.636 1.617", "O 0.165 1.063 -0.967", "F -2.065 0.548 1.111", "O -2.390 0.568 -1.358", "O -0.847 0.951 3.264", "O -1.489 -1.978 -1.828", "H 2.863 1.438 -1.375", "H 3.465 1.190 0.378", "H 3.016 -1.249 0.187", "H -0.455 -1.716 -0.608", "H 0.398 0.746 2.347", "H -0.793 0.975 -1.260", "H 2.414 -0.999 -1.568", "H -3.032 1.211 -1.694", "H -2.426 0.595 -0.343", "H -1.463 0.784 2.478", "H -0.976 0.205 3.869", "H -2.003 -1.136 -1.803", "H -2.128 -2.677 -1.620"]}, "run_times": ["search by a learned potential (OrbMol-v2) plus a model of solvation, 3 runs (11 to 23 atoms): 78 to 1,147 s each on 16 vCPUs (AMD EPYC).", "convergence of saddles, with the descents to their ends, by B3LYP-D4 in C-PCM water, in PySCF, 14 runs (23 atoms): 52 to 659 s each on 8 vCPUs (AMD EPYC, Intel Xeon).", "relaxation of the lowest candidates by B3LYP-D4 in C-PCM water, in PySCF, 4 runs (23 atoms): 277 to 590 s each on 8 vCPUs (AMD EPYC).", "vibrations by B3LYP-D4 in C-PCM water, in PySCF, 8 runs (23 atoms): 365 to 876 s each on 16 vCPUs (AMD EPYC, Intel Xeon).", "def2-TZVPD single points in PySCF, in four functionals in SMD water, and in ωB97M-V also in C-PCM and a vacuum, 16 runs (2 to 23 atoms): 11 to 631 s each on 4 vCPUs (AMD EPYC, Intel Xeon).", "relaxation of the lowest candidates by B3LYP-D4 in C-PCM water, in PySCF, 5 runs (2 to 12 atoms): 12 to 117 s each on 4 vCPUs (AMD EPYC).", "vibrations by B3LYP-D4 in C-PCM water, in PySCF, 5 runs (2 to 12 atoms): 7 to 197 s each on 4 vCPUs (AMD EPYC).", "search by a learned potential (OrbMol-v2) plus a model of solvation, 3 runs (2 to 8 atoms): 11 to 142 s each on 4 vCPUs (AMD EPYC)."]}